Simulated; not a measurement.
{"formula": "KBaAu2H6", "space_group": "C2/c", "property": "electric field gradients and quadrupole couplings", "method": {"name": "r²SCAN", "program": "dft", "known_error": "These runs use's own PAW data, which differ from the ground state's."}, "notes": ["The gradients are for atoms at rest. Vzz is the tensor's principal value of largest size. A coupling is the size of eQVzz/h, for the isotope's tabulated quadrupole moment Q (Stone, IAEA, INDC(NDS)-0833, 2021). A site's number counts its element's sites in the structure's order.", "Spin–orbit coupling is left out, which can move the gradients at and beside Au. In our tests it moved some heavy elements' by next to nothing, and Bi's in Bi₂Se₃ by over half.", "Our tests had no ²H."], "values": {"sites": {"K": {"Vzz_1e21_V_per_m2": 2.96, "asymmetry": 0.55, "isotope": "39K", "quadrupole_coupling_size_MHz": 4.31, "highest_NQR_line_MHz": 2.26}, "Ba": {"Vzz_1e21_V_per_m2": -3.06, "asymmetry": 0.55, "isotope": "137Ba", "quadrupole_coupling_size_MHz": 17.4, "highest_NQR_line_MHz": 9.16}, "Au": {"Vzz_1e21_V_per_m2": -66.9, "asymmetry": 0.49, "Vzz_axis": "towards a neighbouring H", "isotope": "197Au", "quadrupole_coupling_size_MHz": 884, "highest_NQR_line_MHz": 460}, "H1": {"Vzz_1e21_V_per_m2": 1.89, "asymmetry": 0.12, "isotope": "2H", "quadrupole_coupling_size_MHz": 0.131, "highest_NQR_line_MHz": 0.102}, "H2": {"Vzz_1e21_V_per_m2": 1.1, "asymmetry": 0.03, "isotope": "2H", "quadrupole_coupling_size_MHz": 0.076, "highest_NQR_line_MHz": 0.058}, "H3": {"Vzz_1e21_V_per_m2": 0.97, "asymmetry": 0.09, "isotope": "2H", "quadrupole_coupling_size_MHz": 0.067, "highest_NQR_line_MHz": 0.052}}}, "structure": {"cell": {"a": 8.691, "b": 11.548, "c": 6.405, "beta": 105.42}, "sites": [["K", "4e", 0, 0.0944, 0.25], ["Ba", "4e", 0, 0.6337, 0.25], ["Au", "8f", 0.1824, 0.3548, 0.3168], ["H", "8f", 0.0435, 0.1307, 0.7392], ["H", "8f", 0.1887, 0.2505, 0.144], ["H", "8f", 0.1978, 0.4613, 0.4951]], "relaxed_in": "r²SCAN", "starting_structure": "a calculated one from the Alexandria database"}, "ground_state": {"method": "r²SCAN", "program": "dft", "energy_above_hull_meV_per_atom": 46, "magnetic_order": "none"}, "notes_on_the_results": {"notes": ["By Löwdin's projections in the DFT code, Au's d orbitals hold 9.64 electrons, and dxy + dx²−y² − (dxz + dyz)/2 − dz² is +0.23, with z along the axis of Vzz. These counts move charge from anions to cations, so they compare only between sites with like neighbours, and to about 0.03 electron. A positive imbalance makes Vzz more positive, but uneven p orbitals, which aren't counted, often outweigh it.", "The gradient at Au is less sure than the known error says. Those of linear gold(I) were 11 to 38% too small, and those of square-planar gold(III) up to 1.9 mm/s off, most of all where the measured one is near zero.", "At K, Ba, H1, H2 and H3, a coarser mesh of k-points may change the gradient by up to a quarter, or by 0.04 × 10²¹ V/m² where it is small."]}, "run_times": {"this_property": ["r²SCAN single point with electric field gradients (20 atoms, 640 k-points): 2.2 min on 4 vCPUs (Intel Xeon).", "r²SCAN single point with electric field gradients on a coarser k-mesh as a check (20 atoms, 288 k-points): 1.8 min on 4 vCPUs (Intel Xeon).", "r²SCAN single point (20 atoms, 288 k-points): 30 s on 16 vCPUs (Intel Xeon).", "Together these used 24 vCPU-minutes."]}}